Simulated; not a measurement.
{"material": "amorphous Mg₀.₅Si₀.₅O₀.₉₁N₀.₃₉ on 4H-SiC", "family": "amorphous insulators on GaN and silicon carbide", "design": {"channel": "4H-SiC", "host": "Si", "guest": "Mg", "share": 0.5, "nitrogen": 0.3}, "what": "one cell of amorphous Mg₀.₅Si₀.₅O₀.₉₁N₀.₃₉", "formula": "Mg28N22O51Si28", "method": "Quenched from the melt with the learned potential PET-MAD, which also gave the vibrations, and relaxed with its cell in r²SCAN (our DFT code). The gap with vibrations is from one snapshot, so its difference from the gap at rest is noisy. A gap is at Γ. It passes over one filled level for every 20 anions, and up to as many empty ones that are spread over fewer than ten atoms. The optical permittivity is from r²SCAN in VASP.", "check_against_measurements": {"summary": "Barriers for holes were compared with 18 photoemission values from three groups, mostly of simple oxides on GaN. A change of insulator within one group's values was 0.63 eV off, against 1.03 eV for predicting no change, but among the metal oxides alone it was hardly better than predicting no change. Barriers for electrons failed the same check (1.6 eV off, no better than no change), and oxynitrides, the interface's own dipole and the other properties are unchecked.", "properties": {"barrier for holes": {"bar": "missed, with an error in a change of 0.63 eV, where 0.5 was allowed and predicting no change gives 1.03", "least_change_taken_as_resolved": "0.65 eV"}}, "failed": {"barrier for electrons": "an error in a change of 1.63 eV, against a bar of 0.50 and 1.60 for predicting no change"}}, "known_limit": "Against 12 measured cases on GaN and SiC, ten of this method's conduction edges were within about 0.8 eV, as often high as low. MgO's was about 3 eV too low, and that of an oxide of Al and Ti 1.5 eV too high. So a change in the barrier for electrons between insulators was no better than predicting none.", "caveats": ["By our own rule, a cell is partly crystallised if its cations' strongest Bragg peak is over half a perfect crystal's. Glassy ones have 0.15 to 0.4 of it, and some lie between.", "The hybrid's gaps of these glasses can miss those of real films by about 2 eV either way. Silica's is 9.9 eV against a measured 8.9 (Afanas'ev and Stesmans, 2000), and MgO's barriers on GaN are 2.3 eV for holes and 0.1 for electrons, against a measured 1.2 and 2.8 (Supardan and colleagues, 2019)."], "quench_ps": 14.4, "partly_crystallised": false, "density_g_cm3": 2.732, "optical_permittivity_zz": 2.88, "gap_ev": {"r2scan": 3.454, "hse06": 4.358, "dielectric_dependent_pbe0": 5.941, "dielectric_dependent_pbe0_with_vibrations": 5.895}, "cations": {"Mg": {"anions_around": 4.429, "median_bond_angstrom": 2.046}, "Si": {"anions_around": 4.0, "median_bond_angstrom": 1.683}}, "largest_force_left_ev_angstrom": 0.035, "structure_from_learned_potential": {"lattice_angstrom": [[11.691, 0.0, 0.0], [0.0, 11.691, 0.0], [0.0, 0.0, 11.691]], "sites_fractional": [["O", 0.9038, 0.9875, 0.6024], ["Si", 0.2436, 0.1844, 0.0705], ["O", 0.7217, 0.2564, 0.8583], ["Mg", 0.7679, 0.9377, 0.8985], ["O", 0.9887, 0.4076, 0.1138], ["O", 0.7801, 0.4491, 0.199], ["O", 0.2769, 0.8793, 0.647], ["O", 0.2088, 0.2556, 0.4403], ["Mg", 0.7767, 0.584, 0.332], ["Mg", 0.7244, 0.2979, 0.2642], ["O", 0.2604, 0.6544, 0.4548], ["O", 0.9217, 0.2307, 0.987], ["N", 0.9407, 0.5321, 0.322], ["O", 0.5587, 0.9045, 0.9781], ["Si", 0.5273, 0.9449, 0.848], ["O", 0.2743, 0.852, 0.3629], ["Mg", 0.7945, 0.6175, 0.0996], ["O", 0.0958, 0.4662, 0.9314], ["Mg", 0.8689, 0.0007, 0.2876], ["Mg", 0.3508, 0.3461, 0.4675], ["Mg", 0.4186, 0.2895, 0.9271], ["Si", 0.1785, 0.9525, 0.0165], ["Si", 0.598, 0.6075, 0.5531], ["Si", 0.9156, 0.423, 0.2338], ["Mg", 0.4697, 0.4077, 0.6872], ["Mg", 0.6142, 0.2503, 0.4792], ["N", 0.5436, 0.8272, 0.7657], ["Mg", 0.1496, 0.1817, 0.5928], ["Si", 0.2473, 0.7206, 0.3307], ["Mg", 0.0336, 0.1531, 0.8842], ["O", 0.4927, 0.9949, 0.22], ["N", 0.9785, 0.2726, 0.5394], ["O", 0.2773, 0.4984, 0.0768], ["O", 0.3619, 0.2879, 0.2892], ["Mg", 0.2666, 0.01, 0.7669], ["O", 0.3885, 0.1692, 0.0661], ["O", 0.1573, 0.4546, 0.2967], ["O", 0.7774, 0.8432, 0.764], ["N", 0.4083, 0.4918, 0.3922], ["Mg", 0.3347, 0.9581, 0.2551], ["Si", 0.0797, 0.5582, 0.3434], ["N", 0.3238, 0.4672, 0.5995], ["N", 0.3049, 0.4522, 0.8308], ["O", 0.765, 0.2936, 0.4338], ["Mg", 0.4915, 0.255, 0.1846], ["Mg", 0.7684, 0.5347, 0.6803], ["Si", 0.2578, 0.1955, 0.3189], ["Si", 0.0351, 0.5855, 0.5965], ["O", 0.5781, 0.3484, 0.3279], ["Si", 0.6169, 0.0393, 0.5608], ["O", 0.0947, 0.0602, 0.7507], ["O", 0.405, 0.0058, 0.8625], ["O", 0.4443, 0.6252, 0.0277], ["O", 0.9326, 0.0506, 0.1466], ["Si", 0.9766, 0.0041, 0.4872], ["N", 0.6265, 0.579, 0.4086], ["Si", 0.0445, 0.9447, 0.8145], ["O", 0.062, 0.886, 0.0759], ["O", 0.0843, 0.5169, 0.4836], ["Si", 0.7373, 0.8293, 0.181], ["Si", 0.3633, 0.5738, 0.5062], ["O", 0.2466, 0.3033, 0.9885], ["Si", 0.9324, 0.9502, 0.0493], ["Mg", 0.3113, 0.4556, 0.2472], ["Si", 0.606, 0.0467, 0.2838], ["O", 0.027, 0.8339, 0.7366], ["N", 0.1073, 0.6918, 0.293], ["O", 0.213, 0.7038, 0.0273], ["N", 0.7021, 0.6845, 0.624], ["Mg", 0.0681, 0.7159, 0.1099], ["O", 0.6556, 0.9066, 0.5814], ["O", 0.7127, 0.9499, 0.2597], ["O", 0.106, 0.0403, 0.5084], ["O", 0.17, 0.8997, 0.8816], ["N", 0.1779, 0.1946, 0.1989], ["N", 0.6865, 0.1484, 0.6395], ["O", 0.9495, 0.6119, 0.0348], ["O", 0.2917, 0.9318, 0.0933], ["Si", 0.9884, 0.3508, 0.6633], ["O", 0.5399, 0.5309, 0.2067], ["N", 0.4645, 0.664, 0.5595], ["N", 0.9283, 0.2662, 0.7636], ["Mg", 0.8607, 0.1434, 0.6518], ["Mg", 0.1751, 0.763, 0.7231], ["O", 0.9573, 0.9043, 0.3948], ["O", 0.6131, 0.4814, 0.6281], ["Mg", 0.4278, 0.8114, 0.6378], ["O", 0.6339, 0.0462, 0.8386], ["O", 0.2967, 0.1506, 0.6703], ["N", 0.8094, 0.8714, 0.0583], ["N", 0.1631, 0.0946, 0.991], ["Si", 0.2257, 0.4768, 0.7074], ["Mg", 0.083, 0.355, 0.4119], ["Mg", 0.2488, 0.9585, 0.4896], ["O", 0.1283, 0.3641, 0.6826], ["Si", 0.3134, 0.6398, 0.0898], ["O", 0.9637, 0.694, 0.5476], ["Mg", 0.57, 0.7418, 0.9963], ["Mg", 0.5156, 0.6934, 0.2703], ["Mg", 0.0057, 0.2041, 0.144], ["N", 0.6087, 0.0791, 0.4238], ["N", 0.8166, 0.7292, 0.2479], ["N", 0.5005, 0.2374, 0.7762], ["Si", 0.2307, 0.4386, 0.9531], ["Mg", 0.4415, 0.0045, 0.0506], ["O", 0.6513, 0.5833, 0.0119], ["N", 0.9421, 0.9904, 0.9069], ["Mg", 0.9508, 0.7452, 0.3628], ["N", 0.3417, 0.6718, 0.2288], ["N", 0.14, 0.5972, 0.6947], ["Si", 0.855, 0.296, 0.8859], ["Si", 0.4323, 0.1722, 0.6588], ["O", 0.8671, 0.4355, 0.9164], ["Mg", 0.8932, 0.8196, 0.6424], ["Si", 0.8921, 0.2463, 0.4239], ["O", 0.8997, 0.1048, 0.4157], ["O", 0.5054, 0.388, 0.0418], ["Si", 0.5418, 0.4805, 0.3441], ["Si", 0.6363, 0.1772, 0.7758], ["O", 0.3027, 0.0741, 0.3669], ["O", 0.4851, 0.045, 0.6224], ["Si", 0.54, 0.5197, 0.0652], ["Si", 0.9756, 0.4824, 0.996], ["Si", 0.6662, 0.8105, 0.6878], ["O", 0.6362, 0.1641, 0.2094], ["N", 0.9371, 0.2901, 0.2919], ["O", 0.6106, 0.7719, 0.1587], ["O", 0.9337, 0.4856, 0.6505], ["O", 0.4637, 0.2662, 0.5586]]}, "structure_after_r2scan": {"lattice_angstrom": [[11.832, 0.007, -0.259], [0.007, 11.719, 0.151], [-0.259, 0.151, 11.364]], "sites_fractional": [["O", 0.9055, 0.9865, 0.5993], ["Si", 0.233, 0.1852, 0.0748], ["O", 0.7255, 0.257, 0.8581], ["Mg", 0.775, 0.9448, 0.8928], ["O", 0.9749, 0.4231, 0.1048], ["O", 0.7743, 0.4548, 0.197], ["O", 0.2808, 0.8701, 0.6585], ["O", 0.2092, 0.2533, 0.4454], ["Mg", 0.7818, 0.5875, 0.3437], ["Mg", 0.7167, 0.3024, 0.2546], ["O", 0.2704, 0.6525, 0.4559], ["O", 0.9273, 0.2393, 0.987], ["N", 0.9432, 0.5342, 0.3187], ["O", 0.5491, 0.9095, 0.9927], ["Si", 0.5303, 0.9476, 0.8561], ["O", 0.271, 0.853, 0.3644], ["Mg", 0.7838, 0.6206, 0.1006], ["O", 0.0869, 0.4885, 0.9279], ["Mg", 0.8647, 0.9985, 0.2778], ["Mg", 0.3481, 0.3458, 0.4712], ["Mg", 0.4143, 0.3005, 0.9175], ["Si", 0.1777, 0.9538, 0.0166], ["Si", 0.6084, 0.6018, 0.5636], ["Si", 0.9102, 0.4287, 0.2288], ["Mg", 0.4897, 0.395, 0.6751], ["Mg", 0.6172, 0.2447, 0.4742], ["N", 0.5538, 0.8224, 0.7842], ["Mg", 0.1478, 0.1749, 0.5957], ["Si", 0.2501, 0.7222, 0.3287], ["Mg", 0.0342, 0.1577, 0.881], ["O", 0.4853, 0.0002, 0.2195], ["N", 0.9825, 0.2693, 0.5349], ["O", 0.274, 0.5027, 0.0812], ["O", 0.3564, 0.2869, 0.2921], ["Mg", 0.2662, 0.0077, 0.7684], ["O", 0.3748, 0.185, 0.0582], ["O", 0.1566, 0.4536, 0.2939], ["O", 0.7849, 0.8448, 0.7661], ["N", 0.414, 0.4901, 0.3982], ["Mg", 0.3308, 0.9665, 0.261], ["Si", 0.0821, 0.5576, 0.3398], ["N", 0.3314, 0.4616, 0.61], ["N", 0.2941, 0.4291, 0.8483], ["O", 0.767, 0.2853, 0.4261], ["Mg", 0.4829, 0.2613, 0.1844], ["Mg", 0.781, 0.5276, 0.7105], ["Si", 0.2613, 0.1884, 0.3301], ["Si", 0.0423, 0.583, 0.5969], ["O", 0.5765, 0.3511, 0.325], ["Si", 0.6155, 0.0345, 0.5628], ["O", 0.0944, 0.0647, 0.7423], ["O", 0.409, 0.0096, 0.8578], ["O", 0.4368, 0.6287, 0.0202], ["O", 0.9396, 0.0545, 0.1436], ["Si", 0.9784, 0.0018, 0.4836], ["N", 0.6306, 0.5785, 0.4146], ["Si", 0.0433, 0.9485, 0.806], ["O", 0.064, 0.8876, 0.0756], ["O", 0.0916, 0.5157, 0.4841], ["Si", 0.7374, 0.8312, 0.1767], ["Si", 0.3712, 0.5703, 0.5137], ["O", 0.1908, 0.3116, 0.0224], ["Si", 0.9368, 0.9552, 0.0467], ["Mg", 0.3093, 0.4563, 0.2508], ["Si", 0.6032, 0.0478, 0.2788], ["O", 0.0279, 0.8335, 0.734], ["N", 0.1111, 0.6905, 0.2867], ["O", 0.2084, 0.7045, 0.014], ["N", 0.71, 0.6796, 0.6398], ["Mg", 0.0658, 0.7163, 0.0983], ["O", 0.648, 0.8996, 0.5852], ["O", 0.7065, 0.9514, 0.2528], ["O", 0.108, 0.0348, 0.5054], ["O", 0.169, 0.902, 0.8796], ["N", 0.1792, 0.1675, 0.2094], ["N", 0.6873, 0.1431, 0.6422], ["O", 0.9326, 0.6254, 0.0188], ["O", 0.2918, 0.9307, 0.0952], ["Si", 0.9922, 0.3489, 0.6585], ["O", 0.5373, 0.5374, 0.2056], ["N", 0.4746, 0.6544, 0.5741], ["N", 0.9269, 0.2669, 0.7586], ["Mg", 0.8603, 0.1397, 0.6492], ["Mg", 0.1754, 0.7588, 0.7437], ["O", 0.9561, 0.9022, 0.3917], ["O", 0.6301, 0.4737, 0.6375], ["Mg", 0.4286, 0.7972, 0.6541], ["O", 0.6366, 0.0454, 0.8462], ["O", 0.3009, 0.1462, 0.6677], ["N", 0.8135, 0.8814, 0.0591], ["N", 0.1651, 0.0943, 0.9848], ["Si", 0.23, 0.4679, 0.7133], ["Mg", 0.0837, 0.3522, 0.4085], ["Mg", 0.2509, 0.9527, 0.4977], ["O", 0.1309, 0.3589, 0.6825], ["Si", 0.3107, 0.6436, 0.0848], ["O", 0.9686, 0.6913, 0.5442], ["Mg", 0.564, 0.7446, 0.9779], ["Mg", 0.5176, 0.6992, 0.262], ["Mg", 0.0087, 0.2061, 0.1474], ["N", 0.6099, 0.0763, 0.4222], ["N", 0.8165, 0.731, 0.2503], ["N", 0.5049, 0.2349, 0.7765], ["Si", 0.2127, 0.4369, 0.9646], ["Mg", 0.4316, 0.0119, 0.0475], ["O", 0.6418, 0.5829, 0.0019], ["N", 0.9453, 0.9957, 0.8991], ["Mg", 0.9581, 0.7449, 0.3584], ["N", 0.3426, 0.6789, 0.2261], ["N", 0.1494, 0.5928, 0.6989], ["Si", 0.857, 0.2994, 0.8795], ["Si", 0.4343, 0.1668, 0.6576], ["O", 0.8615, 0.4443, 0.8925], ["Mg", 0.8909, 0.8128, 0.6386], ["Si", 0.8941, 0.2438, 0.4163], ["O", 0.9036, 0.1038, 0.4053], ["O", 0.5006, 0.3915, 0.0424], ["Si", 0.5438, 0.483, 0.3466], ["Si", 0.6389, 0.1756, 0.7782], ["O", 0.3169, 0.0733, 0.3883], ["O", 0.4882, 0.0417, 0.6249], ["Si", 0.5337, 0.5238, 0.0608], ["Si", 0.9648, 0.498, 0.9832], ["Si", 0.6701, 0.8057, 0.6973], ["O", 0.6283, 0.1676, 0.2025], ["N", 0.9382, 0.2947, 0.285], ["O", 0.6174, 0.765, 0.1479], ["O", 0.9417, 0.4843, 0.6474], ["O", 0.4679, 0.2612, 0.5537]]}, "run_times": ["r²SCAN and HSE06 on the channel's crystal in our DFT code (8 atoms): 8 s on 16 vCPUs (Intel Xeon).", "melt, quench and vibrations of the glass with PET-MAD, 6 runs (129 atoms): 1,989 to 4,084 s each on 4 vCPUs (AMD EPYC).", "r²SCAN relaxation of the glass in our DFT code, 6 runs (129 atoms): 101 to 520 s each on 16 vCPUs (AMD EPYC, Intel Xeon).", "levels of the glass in our DFT code, once with HSE06 and twice with dielectric-dependent PBE0, 6 runs (129 atoms): 189 to 385 s each on 16 vCPUs (AMD EPYC, Intel Xeon).", "melt and quench of the insulator on the channel with PET-MAD, 10 runs (298 atoms): 1,140 to 3,279 s each on 16 vCPUs (AMD EPYC).", "r²SCAN relaxation of the stack in our DFT code, 10 runs (394 atoms): 217 to 723 s each on 16 vCPUs (AMD EPYC)."]}